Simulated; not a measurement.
{"formula": "Ag3OsI2F6", "space_group": "C2/m", "property": "magnetic ground state among collinear orders", "method": {"name": "r²SCAN", "program": "dft", "known_error": "On insulators without a U in our tests, it told rightly whether a magnet has a net moment or is an antiferromagnet in 124 of 135, missed measured ordered moments by 0.4 μB on average, and gave an order to 9 of 22 that really have none. Its competing phases and elements may have used any of our builds. Put on one zero, their energies agreed within 0.13 meV per atom in nine of ten, but about one magnetic run in fifty ended in another state."}, "notes": ["The moments are spins alone, and a site's is that within a sphere whose radius is about 0.4 of its atom's shortest bond. That holds only a third to three quarters of a 4d or 5d ion's spin.", "A label such as F1 counts that element's sites, in the structure's order.", "The values with spin–orbit coupling rest on a further run, with no atom moved and the spins started along c. All the others leave it out.", "With spin–orbit coupling a gap in r²SCAN is usually too narrow, so it needn't be nearer the real one than the gap without.", "The magnetic orders were compared without spin–orbit coupling, which is strong on Os, and can change which is lowest."], "caution": "Some of these results are doubtful; see the notes after them.", "values": {"magnetic_order": "antiferromagnetic", "kind_of_order_is_decided_in_this_method": true, "net_moment_μB_per_formula_unit": 0.0, "site_moments_μB": {"Os": [1.4, -1.4], "F1": [0.11, -0.11], "F2": [0.11, -0.11]}, "with_spin_orbit": {"sizes_of_spin_moments_μB": {"Os": 1.35}}, "without_it_on_the_same_k_points": {"sizes_of_spin_moments_μB": {"Os": 1.4}}, "list_of_orders": [{"order": "the ground state's order (spins opposed in all of the Os–Os pairs at 4.84 Å, none at 7.34 Å and all at 7.91 Å)", "energy_meV_per_magnetic_atom": -1.5}, {"order": "spins opposed in all of the Os–Os pairs at 4.84 Å, all at 7.34 Å and half at 7.91 Å", "energy_meV_per_magnetic_atom": -1.2}, {"order": "spins opposed in all of the Os–Os pairs at 4.84 Å, none at 7.34 Å and none at 7.91 Å", "energy_meV_per_magnetic_atom": -0.9}, {"order": "spins opposed in none of the Os–Os pairs at 4.84 Å, none at 7.34 Å and all at 7.91 Å", "energy_meV_per_magnetic_atom": -0.8}, {"order": "parallel spins", "energy_meV_per_magnetic_atom": 0}]}, "structure": {"cell": {"a": 14.021, "b": 7.342, "c": 4.836, "beta": 92.29}, "sites": [["Ag", "2a", 0, 0, 0], ["Ag", "4f", 0.25, 0.25, 0.5], ["Os", "2d", 0, 0.5, 0.5], ["I", "4i", 0.1899, 0, 0.12], ["F", "4i", 0.3888, 0, 0.7091], ["F", "8j", 0.0571, 0.3152, 0.7239]], "relaxed_in": "r²SCAN", "starting_structure": "a calculated one from the Alexandria database"}, "ground_state": {"method": "r²SCAN", "program": "dft", "energy_above_hull_meV_per_atom": 0}, "notes_on_the_results": {"notes": ["By their coarse meshes of k-points, the list's energies can be several meV off.", "Spins are opposed in all of the Os–Os pairs at 4.84 Å.", "This is the lowest state found from seven collinear starts. The list's distances and energies, per Os, are from rougher runs with fewer k-points, on the structure relaxed from parallel spins. With the full k-points, and relaxed only where that promised a gain, this state lies 1.5 meV per Os below parallel spins. Relaxing this order promised next to no gain, so its structure is the one to which the parallel start relaxed. The list leaves out further states, from −0.4 up.", "The ground state's band edges weren't searched for again with spin–orbit coupling, so its gap with that may be too wide.", "Without a U, the gap in r²SCAN of a compound with moments on an open d shell can be several times too narrow."]}}